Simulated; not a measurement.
{"formula": "Tl2TeSe2", "space_group": "C2/c", "property": "orbital make-up of the electronic states", "method": {"name": "r²SCAN+rVV10, with Löwdin's projections of the states", "program": "our DFT code", "known_error": "In our tests on 61 crystals, our DFT code and VASP agreed within 0.05 eV on a centre and 1 point on a share nine times in ten, but another choice of orbitals often changes a share by 10 to 60% of itself, and typically moves a centre by 0.1 eV, or by 0.3 for an early metal's d and 0.7 for a metal's p."}, "notes": ["Our DFT code projects the states on free atoms' orbitals, made orthogonal by Löwdin's method, and our own script averages over energy, so counts and shares are approximate.", "A shell's centre is the mean energy of the middle 80% of its filled states, over all its element's atoms, and its marks are the means around their 10% and 90% points. Its count includes its share of the bonds, so a formally empty shell has one too.", "Energies are from the valence-band top, and states are counted down to −17 eV. A shell may have gaps between its marks, so its centre is a mean and needn't be a level. Weight in a distant band can pull a mark far out, and the centre too.", "The shares of the highest filled and the lowest empty state are means over any states that are degenerate with them. Those within 0.3 eV can differ, since a flatter band nearby can outweigh that state.", "The rest of the states lies in shells that aren't named, such as most elements' outer s, or in no orbital, as between the atoms.", "These states are calculated without spin–orbit coupling, which would split Se 4p, Te 5p and Tl 6p.", "The remaining notes are on the crystal's structure and ground state.", "Without spin–orbit coupling, a narrow gap in r²SCAN+rVV10 of a compound of Sb, Te, Hg or Tl can be too wide as well as too narrow.", "With spin–orbit coupling a gap in r²SCAN+rVV10 is usually too narrow, so it needn't be nearer the real one than the gap without."], "structure": {"cell": {"a": 13.113, "b": 6.343, "c": 7.63, "beta": 109.48}, "sites": [["Tl", "8f", 0.1177, 0.1675, 0.455], ["Te", "4e", 0, 0.6559, 0.25], ["Se", "8f", 0.1888, 0.3323, 0.0667]], "relaxed_in": "r²SCAN+rVV10", "starting_structure": "a calculated one, made by putting other elements into a structure from the Materials Project or the Crystallography Open Database and relaxing it with the learned potential PET-OMat"}, "values": {"filled_shells": {"Tl 6s": {"electrons_per_atom": 1.8, "centre_eV": -4.83, "lower_mark_eV": -6.6, "upper_mark_eV": -1.2}, "Tl 6p": {"electrons_per_atom": 1.1, "centre_eV": null, "lower_mark_eV": null, "upper_mark_eV": -0.9}, "Te 5s": {"electrons_per_atom": 1.8, "centre_eV": -10.46, "lower_mark_eV": -12.5, "upper_mark_eV": -6.1}, "Te 5p": {"electrons_per_atom": 4.0, "centre_eV": -2.11, "lower_mark_eV": -5.7, "upper_mark_eV": -0.3}, "Se 4p": {"electrons_per_atom": 4.2, "centre_eV": -2.81, "lower_mark_eV": -6.3, "upper_mark_eV": -0.6}}, "shares_within_0.3_eV_of_the_valence_band_top_percent": {"Te 5p": 46, "Se 4p": 37, "Tl 6s": 10, "Tl 6p": 4, "Te 5s": 1, "the rest": 2}, "shares_within_0.3_eV_of_the_conduction_band_bottom_percent": {"Tl 6p": 42, "Se 4p": 28, "Te 5p": 16, "Te 5s": 3, "Tl 6s": 3, "the rest": 9}, "shares_of_the_highest_filled_state_percent": {"Te 5p": 41, "Se 4p": 39, "Tl 6s": 16, "Tl 6p": 2, "Te 5s": 1, "the rest": 2}, "shares_of_the_lowest_empty_state_percent": {"Tl 6p": 43, "Se 4p": 26, "Te 5p": 16, "Te 5s": 3, "Tl 6s": 2, "the rest": 10}}, "ground_state": {"method": "r²SCAN+rVV10", "program": "our DFT code", "energy_above_hull_meV_per_atom": 52, "magnetic_order": "none"}, "notes_on_the_results": {"notes": ["Part of Tl 6p lies far down, among the s bands, which pull its lower mark down to −12.7 eV, and can pull its centre too, which comes out at −4.16 eV, so neither is given as a value.", "The remaining notes are on the crystal's structure and ground state.", "Another structure of this formula, one from Alexandria in space group C2/m, lies 10 meV per atom below the crystal."]}, "run_times": {"this_property": ["Our DFT code, r²SCAN+rVV10 single point with density of states (10 atoms, 100 k-points, 800-point k-mesh for the density of states): 35 s on 16 vCPUs (Intel Xeon)."]}}